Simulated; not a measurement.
{"formula": "Zr3WN6", "space_group": "Cmc2_1", "property": "second-order optical susceptibility", "method": {"name": "r²SCAN perturbation theory to third order, for the electrons at low frequency with the ions held", "program": "The DFT code, with our own scripts for the figures over directions", "known_error": "In our tests on 17 crystals with gaps over 1.5 eV in r²SCAN, a main entry was typically 15% from the one measured with infrared light and at worst 3 times it, in NaNO₂, and small entries were far rougher."}, "notes": ["The response has local fields but no excitons, and keeps r²SCAN's own gap, which is about 2.1 eV on its k-mesh, though a mesh can miss the band edges.", "d is half of χ⁽²⁾, in Voigt's notation with x, y and z along a, b and c. Symmetry, and Kleinman's at low frequency, gives the entries that aren't listed, and all change sign in the inverted crystal.", "A powder's d is Kurtz and Perry's root mean square over orientations, which ignores phase matching. The largest d is a size, without its sign.", "The values leave out spin–orbit coupling.", "The remaining notes are on the crystal's structure and ground state.", "The gap in r²SCAN is typically 20 to 30% too narrow, by our tests."], "values": {"powder_d_pm_per_V": 21.0, "largest_d_with_pump_and_harmonic_polarised_alike_pm_per_V": 30.9, "light_polarised_for_that_d": "along c", "d_pm_per_V": {"d33": -30.9, "d32": 26.7, "d31": 13.9}, "refractive_indices_for_light_polarised": {"along a": 2.938, "along b": 2.857, "along c": 3.054}, "miller_ratio_pm_per_V": 0.046}, "structure": {"cell": {"a": 8.592, "b": 10.934, "c": 5.321}, "sites": [["Zr", "4a", 0, 0.0951, 0], ["Zr", "8b", 0.1953, 0.4041, 0.0538], ["W", "4a", 0, 0.299, 0.5816], ["N", "4a", 0, 0.2875, 0.2274], ["N", "4a", 0, 0.4568, 0.7186], ["N", "8b", 0.1616, 0.019, 0.2777], ["N", "8b", 0.1631, 0.2299, 0.7531]], "relaxed_in": "r²SCAN", "starting_structure": "a calculated one from the Alexandria database"}, "ground_state": {"method": "r²SCAN", "program": "dft", "energy_above_hull_meV_per_atom": 0, "magnetic_order": "none"}, "notes_on_the_results": {"notes": ["Miller's ratio is the powder's d over the cube of the mean linear susceptibility. The run bounds its own numerical error at 0.02 pm/V in an entry of d."]}, "run_times": {"this_property": ["r²SCAN DFPT Raman tensors and χ⁽²⁾ with their ground state (20 atoms, 80 k-points, further k-points of its own for the field's response): 3.2 min on 16 vCPUs (Intel Xeon)."]}}